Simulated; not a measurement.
{"formula": "SrPdPt2Ga4", "space_group": "R-3m", "property": "orbital make-up of the electronic states", "method": {"name": "r²SCAN, with Löwdin's projections of the states", "program": "our DFT code", "known_error": "In our tests on 61 crystals, our DFT code and VASP agreed within 0.05 eV on a centre and 1 point on a share nine times in ten, but another choice of orbitals often changes a share by 10 to 60% of itself, and typically moves a centre by 0.1 eV, or by 0.3 for an early metal's d and 0.7 for a metal's p."}, "notes": ["Our DFT code projects the states on free atoms' orbitals, made orthogonal by Löwdin's method, and our own script averages over energy, so counts and shares are approximate.", "A shell's centre is the mean energy of the middle 80% of its filled states, over all its element's atoms, and its marks are the means around their 10% and 90% points. Its count includes its share of the bonds, so a formally empty shell has one too.", "Energies are from the Fermi level, and states are counted down to −12 eV, or −17 for Ga 4s and Ga 4p. A shell may have gaps between its marks, so its centre is a mean and needn't be a level. Weight in a distant band can pull a mark far out, and the centre too.", "Densities of states are of both spins, and are converged to about 5%, except beside narrow peaks and in dips. Those at the Fermi level are averaged over about 0.1 eV, so beside a steep edge they take in its tail.", "The rest of the states lies in shells that aren't named, such as most elements' outer s, or in no orbital, as between the atoms. Most metals' empty p shells aren't projected on, so their neighbours' counts and shares take in part of that weight.", "The empty d shell of Sr is projected on for the shares, and not for the counts.", "The d shell of Sr is wide enough to take in part of the neighbours' states, so its weight at the Fermi level can be too high.", "These states are calculated without spin–orbit coupling, which would split Pt 5d."], "values": {"filled_shells": {"Pd 4d": {"electrons_per_atom": 9.3, "centre_eV": -3.81, "lower_mark_eV": -6.2, "upper_mark_eV": -2.1}, "Pt 5d": {"electrons_per_atom": 9.0, "centre_eV": -3.76, "lower_mark_eV": -5.8, "upper_mark_eV": -2.0}, "Ga 4s": {"electrons_per_atom": 1.2, "centre_eV": -6.68, "lower_mark_eV": -9.8, "upper_mark_eV": -1.5}, "Ga 4p": {"electrons_per_atom": 2.2, "centre_eV": -3.73, "lower_mark_eV": -8.3, "upper_mark_eV": -0.6}}, "states_at_the_fermi_level_per_eV_per_atom": 0.28, "mean_states_per_eV_per_atom_in_ranges_from_the_fermi_level": {"−1.5 to 0 eV": 0.39, "−0.3 to 0 eV": 0.29, "0 to 0.3 eV": 0.33, "0 to 1.5 eV": 0.34}, "shares_at_the_fermi_level_percent": {"Ga 4p": 43, "Pt 5d": 20, "Sr 4d": 11, "Ga 4s": 10, "Pd 4d": 9, "the rest": 8}, "states_at_the_fermi_level_per_eV_per_atom_of_its_element": {"Sr 4d": 0.25, "Pd 4d": 0.2, "Pt 5d": 0.23, "Ga 4s": 0.056, "Ga 4p": 0.24}}, "structure": {"cell": {"a": 4.284, "c": 28.109}, "sites": [["Sr", "3a", 0, 0, 0], ["Pd", "3b", 0, 0, 0.5], ["Pt", "6c", 0, 0, 0.2301], ["Ga", "6c", 0, 0, 0.1325], ["Ga", "6c", 0, 0, 0.4058]], "relaxed_in": "r²SCAN", "starting_structure": "a calculated one from the Alexandria database"}, "ground_state": {"method": "r²SCAN", "program": "our DFT code", "energy_above_hull_meV_per_atom": 105, "magnetic_order": "none"}, "notes_on_the_results": {"notes": ["Within 1.5 eV of the Fermi level the density of states, per eV and atom and averaged over about 0.1 eV, is highest (0.52) at −0.50 eV. Within 1.5 eV of the Fermi level it is lowest (0.24) at the upper end of that range."]}, "run_times": {"this_property": ["Our DFT code, r²SCAN single point with density of states, 2 runs (8 atoms, 10×10×10 k-mesh, 18×18×18 k-mesh for the density of states): 49 to 78 s each on 16 vCPUs (Intel Xeon).", "Of these, the runs added for the analysis of the shells (methods run: r²SCAN) used 13 vCPU-minutes.", "Of these, the runs added for the analysis of the Fermi level (methods run: r²SCAN) used 21 vCPU-minutes.", "A calculation may also rest on runs that weren't added for it."]}}